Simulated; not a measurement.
{"formula": "AgCrPuO6", "space_group": "P-31c", "property": "relaxed structure and formation energy", "method": {"name": "r²SCAN+U (U = 1 eV on Cr and 1 eV on Pu)", "program": "dft", "known_error": "On 18 oxides and halides of Np and Pu in our tests, each left out of the fit of its elements' energies, it missed measured formation enthalpies by 0.04 eV per atom on average, but, partly against estimated enthalpies, it put some halides 0.05 to 0.27 too low."}, "notes": ["A learned potential took the relaxation's first steps, and DFT finished it. No distortion of lower symmetry was looked for, except any that an order of spins or orbitals brings, so the crystal may be unstable against one.", "The values with spin–orbit coupling rest on a further run, with no atom moved and the spins started along c. All the others leave it out.", "The hull is built from a list of measured and predicted phases of these elements, in the same method. Most of those were relaxed by a learned potential and then loosely by DFT, which in a few left the potential's cell as it was.", "The energies of the metals with a U, and of O₂, F₂ and Cl₂, each have a shift that is fitted to measured formation enthalpies.", "The density takes Pu's mass number as 244.", "The states at the Fermi level are averaged over about 0.1 eV.", "The formation energy is relative to fcc Ag, Cr's fitted energy, Pu's fitted energy and O₂'s fitted energy.", "Our list of phases has no other structure of this formula, so none was compared.", "The moments on plutonium are the spins alone, without the orbital moment, which opposes the spin and is usually as large or larger. The real moments on plutonium, and their order, may be quite different, or they may vanish.", "Plutonium has no stable isotope, so this crystal is radioactive.", "The formation energy isn't corrected for spin–orbit coupling.", "r²SCAN+U can choose the wrong magnetic order, or give one to a crystal that really has none."], "caution": "Some of these results are doubtful; see the notes after them.", "values": {"formation_energy_eV_per_atom": -1.783, "energy_above_hull_meV_per_atom": 208, "band_gap_eV": 0.0, "states_at_fermi_level_per_eV_per_atom": 0.29, "unenhanced_sommerfeld_coefficient_mJ_per_K2_per_mol_of_atoms": 0.68, "density_g_per_cm3": 7.39, "volume_Å3_per_atom": 12.49, "magnetic_order": "ferrimagnetic", "kind_of_order_is_decided_in_this_method": true, "net_moment_μB_per_formula_unit": 3.0, "band_gap_with_spin_orbit_eV": 0.0, "states_at_fermi_level_with_spin_orbit_per_eV_per_atom": 0.29, "dimensions_of_bonding": 3, "is_polar": false, "nearest_neighbours_Å": {"Cr–O": 1.94, "Pu–O": 2.02, "Ag–O": 2.31}, "neighbours": {"Ag": "6 O at 2.31 Å [AgO₆ octahedron]", "Cr": "6 O at 1.94 Å [CrO₆ octahedron, angles 82 to 93°]", "Pu": "6 O at 2.02 Å [PuO₆ octahedron, angles 78 to 95°]", "O": "1 Cr at 1.94 Å, 1 Pu at 2.02 Å and 1 Ag at 2.31 Å"}, "shortest_distances_of_other_pairs_Å": {"Cr–Pu": 3.03, "Ag–Cr": 3.84, "Ag–Pu": 3.84}, "lowest_mixture_of_other_formulas": [{"formula": "Ag2Cr2O7", "space_group": "P-1", "share_of_atoms": 0.611, "formation_energy_eV_per_atom": -1.287, "structure_is_from": "the Materials Project"}, {"formula": "PuO2", "space_group": "Fm-3m", "share_of_atoms": 0.333, "formation_energy_eV_per_atom": -3.613, "structure_is_from": "the Materials Project"}, {"formula": "O2", "share_of_atoms": 0.056}], "energy_above_that_mixture_meV_per_atom": 208}, "structure": {"cell": {"a": 5.241, "c": 9.451}, "sites": [["Ag", "2b", 0, 0, 0], ["Cr", "2c", "1/3", "2/3", 0.25], ["Pu", "2d", "2/3", "1/3", 0.25], ["O", "12i", 0.0119, 0.3695, 0.1387]], "relaxed_in": "r²SCAN+U (U = 1 eV on Cr and 1 eV on Pu)", "before_relaxation": {"source": "a calculated one from the Alexandria database", "space_group": "P-31c", "cell": {"a": 5.319, "c": 9.625}, "sites": [["Ag", "2b", 0, 0, 0], ["Cr", "2c", "1/3", "2/3", 0.25], ["Pu", "2d", "2/3", "1/3", 0.25], ["O", "12i", 0.0044, 0.3655, 0.1394]]}}, "notes_on_the_results": {"notes": ["Through its 6 O, Ag shares corners with 6 Cr and 6 Pu. Through its 6 O, Cr shares edges with 3 Pu, and corners with 6 Ag. Through its 6 O, Pu shares edges with 3 Cr, and corners with 6 Ag.", "Occupations of the d and f shells' natural orbitals, out of 1 for each spin, with U = 1 eV on Cr and 1 eV on Pu: Cr, majority 0.90, 0.86 × 2, 0.37 × 2 and minority 0.28 × 2, 0.14 × 2, 0.11; Pu, majority 0.99, 0.57 × 2, 0.52, 0.33, 0.26 × 2 and minority 0.33, 0.28 × 2, 0.15 × 3, 0.02. These 5f orbitals are found without spin–orbit coupling, which would mix them, so the real states are combinations of them.", "The electrons with a U may settle in several states, and this is the lowest that a search found in this cell.", "It has no gap, as the valence and conduction bands overlap, by at least 0.35 eV.", "With spin–orbit coupling it has no gap, as the valence and conduction bands, of both spins together, overlap by at least 0.23 eV. Without it there is none, as they overlap by at least 0.35 eV. The two overlaps come from different k-points, so a change in them needn't all be the coupling's.", "The crystal comes out as a metal with its U, which suits insulators: a U favours moments, and an order of charges or orbitals that would open a gap can be missed."]}, "run_times": {"relaxation_and_ground_state": ["The learned potential PET-OMat, first guess at the structure, which DFT may not use (18 atoms): 10 s on 4 vCPUs (AMD EPYC).", "r²SCAN+U single point, 22 runs (18 atoms): from 16 s (32 k-points, spin-polarised, light settings) to 3.3 min (48 k-points, spin-polarised) on 4 vCPUs, summing to 29 min.", "r²SCAN+U single point, 15 runs (spin-polarised): from 13 s (18 atoms, 108 k-points, light settings) to 3.1 min (18 atoms, 600 k-points) on 16 vCPUs, summing to 16 min.", "r²SCAN+U search for the lowest filling of the orbitals, 2 runs (18 atoms, 12 k-points, spin-polarised, light settings): 34 s to 2.7 min each on 4 vCPUs (Intel Xeon).", "r²SCAN+U relaxation, 3 runs (18 atoms, 196 k-points, spin-polarised): from 56 s to 2.8 min (both of those: 5 steps) on 16 vCPUs, summing to 4.8 min.", "r²SCAN+U single point with band energies, 4 runs (18 atoms, 600 k-points, spin-polarised): from 42 s (bands at 47 k-points) to 2.0 min (bands at 441 k-points) on 16 vCPUs, summing to 5.8 min.", "r²SCAN+U single point with density of states (18 atoms, 108 k-points, 864-point k-mesh for the density of states, spin-polarised): 33 s on 16 vCPUs (Intel Xeon).", "r²SCAN+U+SOC single point with density of states (18 atoms, 108 k-points, 864-point k-mesh for the density of states): 5.9 min on 16 vCPUs (Intel Xeon).", "r²SCAN+U+SOC single point with band energies (18 atoms, 108 k-points, bands at 17 k-points): 3.4 min on 16 vCPUs (Intel Xeon).", "Together these used 12 vCPU-hours."]}}